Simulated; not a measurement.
{"formula": "Fe2BP3O12", "space_group": "P6_3/m", "property": "lattice thermal conductivity", "of": {"temperature_K": 300}, "method": {"name": "the phonons' Boltzmann equation with three-phonon, four-phonon and isotope scattering but none by spins, and wave-like tunnelling between branches, on forces from r²SCAN+U", "program": "The DFT code, phono3py 4.13 and FourPhonon 1.3, with our own scripts for the force constants", "known_error": "In our test of r²SCAN near 300 K on 44 crystals that are bonded in three dimensions, it lay typically 13% above single crystals' measured values and 50% above polycrystals', and one in ten was off by a factor of 2. None of those was a metal or a magnet, or held hydrogen."}, "notes": ["The conductivity is a mean over directions, for the perfect lattice as it is at 0 K, whether or not that survives to this temperature.", "The force constants were fitted to the forces in 40 randomly displaced supercells, with Born charges found by perturbation theory with PBEsol+U, on the crystal as relaxed in that, with a U of 3.5 eV on Fe.", "The forces are those of the antiferromagnetic state that was calculated, at 0 K. Heat that the spins carry is left out, and so is their scattering of phonons. That scattering would lower the lattice's part, above all where the spins are disordered. In our test at 300 K, MnF₂, MnO and MnTe, and NiO and Fe₂O₃ with a U, came out at 0.7 to 1.4 times their measured conductivities, but Cr₂O₃ at 3.4 times.", "The strongest bonds set the cubic forces' share, which says little of a loosely held atom.", "The carriers' medians are weighted by the heat that each mode carries, and that of the free path needn't be the product of the other two. These medians follow whichever modes still carry the heat, so more scattering can raise them.", "Branches are counted from the lowest at each wavevector.", "The phonons' mesh has 125 wavevectors, and a listed mode's share of the heat is that of all its equivalent wavevectors together. The modes nearest Γ also stand for the longer waves that the mesh misses, so their shares, and those of the lowest frequencies, depend on the mesh.", "Tunnelling between branches is in the conductivity, and is left out of the shares of the heat and of the medians.", "The grains' walls are taken to scatter every phonon. The values by axis within one grain have the bulk crystal's tunnelling.", "An element's sites are numbered in the order in which the structure lists them.", "The heat capacity and the diffusivity too are the vibrations' alone.", "Wavevectors q are in the reciprocal axes of the conventional cell.", "The remaining notes are on the crystal's structure and ground state.", "In our tests on oxides, the gap in r²SCAN with a U missed measured ones by 0.5 eV on average, and was about as often too wide as too narrow.", "r²SCAN+U can choose the wrong magnetic order, or give one to a crystal that really has none."], "structure": {"cell": {"a": 8.037, "c": 7.44}, "sites": [["Fe", "4f", "1/3", "2/3", 0.0485], ["B", "2a", 0, 0, 0.25], ["P", "6h", 0.3601, 0.0452, 0.25], ["O", "6h", 0.0577, 0.1903, 0.25], ["O", "6h", 0.1251, 0.5219, 0.25], ["O", "12i", 0.1629, 0.7298, 0.5798]], "relaxed_in": "r²SCAN+U (U = 2.5 eV on Fe)", "starting_structure": "a measured one from the Crystallography Open Database"}, "values": {"conductivity_W_per_m_K": 5.9, "conductivity_by_axis_W_per_m_K": {"a": 5.9, "b": 5.9, "c": 5.8}, "isotopically_pure_conductivity_W_per_m_K": 5.9, "conductivity_in_100_nm_grains_W_per_m_K": 3.4, "conductivity_by_axis_within_one_100_nm_grain_W_per_m_K": {"a": 3.3, "b": 3.3, "c": 3.6}, "frequency_below_which_heat_is_carried_in_100_nm_grains_cm-1": {"50%": 71, "90%": 188}, "percent_of_heat_by_the_lowest_three_branches_in_100_nm_grains": 68, "lattice_thermal_diffusivity_mm2_per_s": 2.6, "isochoric_heat_capacity_MJ_per_m3_K": 2.22, "heat_carriers": {"median_free_path_nm": 69, "median_speed_km_per_s": 4.0, "median_lifetime_ps": 19, "percent_of_heat_capacity_that_carries_half_the_heat": 0.38}, "frequency_below_which_heat_is_carried_cm-1": {"50%": 63, "90%": 137}, "percent_of_heat_by_frequency_cm-1": {"0 to 40": 6, "40 to 60": 36, "60 to 80": 35, "80 to 100": 7, "100 to 120": 4, "120 to 140": 3, "140 to 160": 1, "160 to 180": 3, "180 to 200": 1, "over 200": 5}, "percent_of_heat_by_branch": {"1": 18, "2": 35, "3": 29, "4": 1, "5": 1, "6": 1, "7 to 108": 15}, "modes_that_carry_the_most_heat": [{"branch": 2, "at": "q = (1/5, 0, 0)", "equivalent_wavevectors": 6, "frequency_cm-1": 45, "speed_km_per_s": 4.7, "lifetime_ps": 43, "percent_of_heat": 15.1}, {"branch": 2, "at": "q = (1/5, 0, 1/5)", "equivalent_wavevectors": 12, "frequency_cm-1": 54, "speed_km_per_s": 3.9, "lifetime_ps": 33, "percent_of_heat": 13.6}, {"branch": 3, "at": "q = (1/5, 0, 0)", "equivalent_wavevectors": 6, "frequency_cm-1": 64, "speed_km_per_s": 6.4, "lifetime_ps": 20, "percent_of_heat": 12.9}, {"branch": 3, "at": "q = (0, 0, 1/5)", "equivalent_wavevectors": 2, "frequency_cm-1": 63, "speed_km_per_s": 6.8, "lifetime_ps": 27, "percent_of_heat": 6.8}, {"branch": 1, "at": "q = (1/5, 0, 1/5)", "equivalent_wavevectors": 12, "frequency_cm-1": 52, "speed_km_per_s": 4.0, "lifetime_ps": 15, "percent_of_heat": 6.6}, {"branch": 3, "at": "q = (1/5, 0, 1/5)", "equivalent_wavevectors": 12, "frequency_cm-1": 79, "speed_km_per_s": 5.3, "lifetime_ps": 6.9, "percent_of_heat": 5.3}, {"branch": 1, "at": "q = (1/5, 0, 0)", "equivalent_wavevectors": 6, "frequency_cm-1": 28, "speed_km_per_s": 2.8, "lifetime_ps": 25, "percent_of_heat": 3.2}, {"branch": 1, "at": "q = (1/5, 1/5, 1/5)", "equivalent_wavevectors": 12, "frequency_cm-1": 69, "speed_km_per_s": 4.0, "lifetime_ps": 6.5, "percent_of_heat": 2.4}], "heat_capacity_weighted_anharmonic_linewidth_percent_of_frequency": 2.1, "cubic_forces_at_classical_thermal_displacements_percent_of_harmonic": 13, "four_phonon_percent_of_heat_carrying_phonons_scattering": 13, "tunnelling_percent_of_conductivity": 8}, "ground_state": {"method": "r²SCAN+U", "program": "dft", "energy_above_hull_meV_per_atom": 0, "magnetic_order": "antiferromagnetic"}, "notes_on_the_results": {"notes": ["The conductivity would be 15% higher without four-phonon scattering, and unchanged in the relaxation-time approximation.", "Our own correction for the longest sound waves, which phono3py's mesh samples poorly, gives 23% of the conductivity.", "Tunnelling isn't calculated again for the mean values without four-phonon scattering, with one isotope of each element and in grains, but is held at 0.49 W/(m K).", "By the fitted force constants, the lowest optical mode at Γ is 83 cm⁻¹, with 72% of its kinetic energy on O (54% on O3) and 21% on Fe; and the lowest mode of the waves that double the cell, at M, is 55 cm⁻¹, moving the atoms mostly along c, with 50% of its kinetic energy on O (26% on O3 and 14% on O1), 30% on Fe and 20% on P.", "A separate calculation of its harmonic spectrum, by frozen waves, found no imaginary mode at its own wavevectors."]}, "run_times": {"this_property": ["Drawing of randomly displaced supercells: 3 s on 4 vCPUs (AMD EPYC).", "r²SCAN+U single point, 44 runs (spin-polarised): from 23 s (144 atoms, 2 k-points) to 1.9 min (180 atoms, 6 k-points) on 16 vCPUs, summing to 38 min.", "PBEsol+U single point (36 atoms, 3×3×3 k-mesh, spin-polarised): 22 s on 4 vCPUs (AMD EPYC).", "PBEsol+U single point (36 atoms, 5×5×5 k-mesh, spin-polarised): 19 s on 16 vCPUs (AMD EPYC).", "PBEsol+U relaxation (36 atoms, 3×3×3 k-mesh, spin-polarised, 7 steps): 19 s on 16 vCPUs (AMD EPYC).", "PBEsol+U single point with band energies, 2 runs (36 atoms, 5×5×5 k-mesh, spin-polarised): 23 s (bands at 36 k-points) and 32 s (bands at 52 k-points) on 16 vCPUs (AMD EPYC).", "PBEsol+U DFPT permittivity and Born charges with their ground state (36 atoms, 4×4×4 k-mesh, 4×4×4 k-mesh for the field's response in a reduced basis, spin-polarised): 8.2 min on 32 vCPUs (Intel Xeon).", "phono3py and FourPhonon, phonon Boltzmann transport with three-phonon scattering and randomly sampled four-phonon processes, after a fit of force constants to given forces (36 atoms, 125 three-phonon q-points): 4.0 min on 16 vCPUs (AMD EPYC).", "Together these used 16 vCPU-hours."]}}